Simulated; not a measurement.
{"formula": "YRhAl3", "space_group": "Pnma", "property": "optical response and colour of a metal", "method": {"name": "r²SCAN", "program": "dft", "known_error": "In our tests on 21 metals, its reflectance near 633 nm missed the measured one by 4 percentage points in the median, but by 19 to 28 in copper, TiN and AuAl₂, and in an earlier test by 38 in VN."}, "notes": ["The spectrum is that of independent particles, without local fields or spin–orbit coupling. The free electrons' damping isn't calculated, but taken as 0.1 eV. The transitions between bands are smeared by 0.1 eV, and their lifetimes, which would smooth peaks and dips, are left out.", "A reflectance is a flat surface's at normal incidence, and the colour is that of its mirror reflection in daylight. They and ε are means over polarisations. The film is free-standing and has that mean ε, and the sunlight is AM1.5G. The sphere is far smaller than the wavelength, and a value for a range is a mean over photon energy. The dip is the lowest clear local minimum from 390 to 750 nm, and its place is only rough.", "The lowest plasmon is taken as the first energy at which ε₁ rises through zero with an ε₂ under 2, or under 5 if that zero is sharp. The strongest peak of energy loss can lie far higher. Over 8 eV ε₁ often grazes zero, so the plasmon can be many eV wide, and another zero could have counted. Its energy hasn't been tested against measurement."], "structure": {"cell": {"a": 8.305, "b": 4.147, "c": 10.8}, "sites": [["Y", "4c", 0.1919, 0.25, 0.0156], ["Rh", "4c", 0.1152, 0.25, 0.356], ["Al", "4c", 0.052, 0.25, 0.5845], ["Al", "4c", 0.3487, 0.25, 0.7224], ["Al", "4c", 0.3924, 0.25, 0.2849]], "relaxed_in": "r²SCAN", "starting_structure": "a calculated one from the Alexandria database"}, "values": {"unscreened_plasma_energy_of_free_electrons_eV": 3.42, "least_unscreened_plasma_energy_over_polarisations_eV": 2.5, "polarisation_of_plasmon_and_onset": "along b", "lowest_plasmon_eV": 15.46, "interband_onset_eV": null, "reflectance_percent": {"450 nm": 41, "550 nm": 42, "633 nm": 53, "650 nm": 54}, "permittivity_at_633_nm": {"ε1": -3.9, "ε2": 13}, "dip_in_reflectance": {"wavelength_nm": 500, "reflectance_percent": 40}, "interband_ε2": {"0.5 eV": 64, "0.75 eV": 54, "1 eV": 39, "1.25 eV": 25, "1.5 eV": 19, "2 eV": 12, "3 eV": 12, "5 eV": 8.9}, "plasmonic_quality_−ε1/ε2_at_633_nm": 0.3, "colour_CIELAB": {"L*": 72, "a*": 8, "b*": 4, "C*": 9}, "sunlight_absorbed_by_an_opaque_piece_percent": 43, "daylight_through_a_10_nm_film_percent": 38, "width_of_hyperbolic_range_eV": 0.0, "absorption_of_a_small_sphere_in_water_um2_per_um3": {"400 to 700 nm": 19, "700 to 1350 nm": 6.2}, "mean_interband_ε2_from_800_to_2500_nm": 39}, "ground_state": {"method": "r²SCAN", "program": "dft", "energy_above_hull_meV_per_atom": 70, "magnetic_order": "none"}, "notes_on_the_results": {"notes": ["The free electrons' plasma energy is 3.42 eV (2.5 along a, 4.7 along b and 2.7 along c). The plasmon is given for light polarised along b, where the crystal conducts best. That polarisation's ε₁ first rises through zero at 2.25 eV, but with an ε₂ of 9.1 that is too damped to count as a plasmon. The lowest zero that is sharp, or has little loss, is the plasmon at 15.46 eV.", "For light polarised along b, the ε₂ of the transitions between bands is already over 1 at 0.3 eV, the lowest energy that is looked at, so no onset is given. A clear window, in which it stays under 1 just above the plasmon, is looked for only where the plasmon lies under 5 eV.", "At 633 nm, by axis, ε is −5.5 + 16i along a, −2.2 + 9.7i along b and −4.0 + 14i along c. Depending on the polarisation, it reflects 58% along a, 47% along b and 54% along c, a contrast of 11 points.", "The absorption of a small sphere of it in water has no strong, clear peak between 0.5 and 5 eV, but rises to 56 μm² per μm³ by 5 eV. The sphere's plasmon needs ε₁ near −3.5 and a small ε₂.", "From 2.68 eV to 3.66 eV, ε₁ is negative for one polarisation and positive for another, and that is the widest of several such stretches. But to count as hyperbolic it has to be larger in size than ε₂ in both, and no such range is 0.05 eV wide. Within that stretch it comes nearest at 3.24 eV, where ε is −2.0 + 12i along a, 3.9 + 13i along b and 1.6 + 11i along c."]}, "run_times": {"this_property": ["r²SCAN single point with independent-particle optics (20 atoms, 168 k-points, 84-point k-mesh for the optics, 224 bands, k·p interpolation between the k-points): 42 s on 16 vCPUs (AMD EPYC)."]}}